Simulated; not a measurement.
{"material": "amorphous SiO₂/largely crystalline HfO₂ with an oxide layer of 75% Ba and 25% Dy", "family": "dipole layers between amorphous silica and largely crystalline hafnia", "design": {"dopant": "Ba", "codopant": "Dy", "share": 25}, "added_cations_1e14_per_cm2": {"Ba": 5.44, "Dy": 1.81}, "method": "Learned potentials made this structure. NEP89 quenched the two films, and PET-MAD relaxed them, and then, with every mass set to 25 u, melted the middle of the stack at 5000 K, held it at 3200 K for 4.5 ps, cooled it to 1400 K in 9 ps and then to 100 K, and relaxed it. r²SCAN in our DFT code at 500 eV (PAW, Γ point, dipole correction) then relaxed it for up to 12 steps, towards 0.12 eV/Å. Atoms tagged 0 stayed where the potentials put them, and those tagged 2 moved as one body. The undoped stacks' and crystalline oxides' values were calculated beforehand in our DFT code, with the same PAW files. A threshold shift is the vacuum step of a blank, which is the same stack with a layer of HfO₂, less this stack's. The learned potential is poor for open 4f shells, so it melted Y in place of Dy, and only the DFT relaxation tells the two apart. There Dy is trivalent, with its 4f electrons held in the core, so their levels are left out of the gap.", "check_against_measurements": "This method missed its check: for six elements, differences between mean shifts were 0.32 V off, where 0.25 was allowed and predicting no change gives 0.44. That supports a large change's direction, and not its size. The other quantities are unchecked. No measured shift was compared for Ba. Measured with Dy alone, in other stacks: about −0.25 V from a 1 nm cap, of which an unknown share reached the interface (Van Elshocht et al., Journal of Vacuum Science and Technology B 27, 209, 2009).", "limits": "There is no silicon channel, gate metal or fixed charge, and the layer was put at the interface by hand. The potentials have no explicit long-range electrostatics. PET-MAD's energies favour large dipoles more than r²SCAN's do, so it probably exaggerates differences between layers. The slab's free faces can set its gap. The melt's height is fixed by an assumed volume for each oxide, which the added thickness mostly repeats.", "note": "This is one small glass. Its step scatters from glass to glass by 0.6 to 1.2 V, depending on the layer, so only the mean of many is a prediction. A state's shares are as our DFT code divides it among the atoms, and another division would give other shares.", "caution": "Some of these results are doubtful; see the notes after them.", "zero_of_the_shifts": "The blank only adds HfO₂ to HfO₂, which should shift nothing, yet its vacuum step lies 0.26 ± 0.05 V from that of the stack with no layer, for an unknown cause. So the zero of these shifts is unsure by about that much, and those from the blank were mostly more negative than the measured ones.", "threshold_shift_of_all_cells_V": {"mean": -1.202, "standard_error": 0.08, "cells": 128, "mean_from_the_stack_with_no_layer": -0.937}, "r2SCAN": {"vacuum_step_hafnia_less_silica_eV": -0.147, "slab_gap_eV": 3.83, "highest_filled_state_shares": {"O": 0.95, "Si": 0.0, "Hf": 0.05, "Ba": 0.0, "Dy": 0.0}, "lowest_empty_state_shares": {"O": 0.58, "Si": 0.11, "Hf": 0.06, "Ba": 0.24, "Dy": 0.01}, "threshold_shift_V": -1.446, "largest_force_left_eV_per_angstrom": 0.596, "dopants": {"Ba": {"effective_coordination_number": 4.26, "oxygen_bond_angstrom": 2.613, "share_of_its_oxygens_on_Si": 0.65, "share_of_its_oxygens_on_Hf": 0.35}, "Dy": {"effective_coordination_number": 5.25, "oxygen_bond_angstrom": 2.214, "share_of_its_oxygens_on_Si": 0.27, "share_of_its_oxygens_on_Hf": 0.73}}, "Si_O_Si_bridges": 43, "oxygens_on_one_Si": 10, "O_O_bonds": 0}, "structure_from_the_learned_potentials": {"cell_angstrom": [10.5, 10.5, 30.0], "elements": "O O O Si O Si O Si O O O Si Si O Si O Si O O Si O O O Si Si O O O Si Si O Si O Si O Si O Si O Si O O Si O Si O O O O Si O O O O O O O O O O Si O Si O Si O O O O O Si O O O O O Hf O Hf Hf Hf Hf O O O O Hf O O Hf O O Hf O O Hf O O Hf O O O Hf O O O O Hf O Hf Hf O O O Hf O Hf O Hf O Hf O O Hf O O O O O O O O O O Hf Hf O Hf O Hf O O Hf O O Ba O Ba O O O O Ba Dy O Ba Dy Ba O O Ba", "tags": "00010110010111000001011011011100011010101001101101001010110000110101000111112111221121212222221222112111212122122211121211122221211211212212211211111111111111111", "positions_angstrom": [[5.747, 2.725, 7.844], [1.735, 3.892, 5.875], [0.318, 4.396, 8.022], [6.128, 3.215, 9.366], [6.294, 5.914, 7.704], [6.34, 1.672, 12.061], [1.569, 3.996, 10.386], [0.259, 4.372, 6.394], [9.318, 0.576, 5.613], [10.407, 6.363, 12.67], [5.131, 6.697, 5.608], [0.891, 9.424, 11.797], [0.548, 4.894, 9.554], [9.755, 3.828, 12.931], [8.843, 1.992, 6.274], [10.344, 5.91, 5.991], [7.461, 5.685, 8.806], [9.013, 8.357, 6.253], [1.593, 8.544, 7.977], [6.881, 8.159, 10.755], [6.5, 4.325, 5.653], [5.544, 8.835, 10.109], [10.001, 10.083, 12.367], [5.953, 2.95, 6.255], [1.531, 7.949, 9.444], [6.639, 7.804, 12.328], [3.918, 0.04, 8.84], [9.705, 5.108, 10.483], [0.975, 7.033, 13.694], [4.239, 8.96, 9.181], [9.634, 3.344, 5.784], [9.035, 6.769, 6.455], [1.346, 0.962, 8.646], [9.414, 5.153, 12.114], [6.445, 2.042, 10.448], [6.416, 5.857, 6.074], [0.475, 8.63, 10.446], [2.049, 9.017, 6.495], [6.184, 2.803, 13.196], [10.226, 0.905, 8.677], [7.145, 6.752, 10.006], [4.352, 7.884, 7.947], [3.193, 3.701, 6.603], [1.315, 6.367, 9.415], [6.748, 6.393, 13.181], [0.735, 9.336, 5.637], [3.026, 8.267, 10.081], [5.078, 5.937, 13.172], [9.304, 1.963, 7.843], [3.933, 6.603, 14.182], [8.743, 6.346, 8.028], [9.842, 10.011, 7.95], [7.859, 0.963, 12.243], [4.4, 3.028, 5.69], [8.059, 9.274, 10.657], [3.531, 5.275, 7.084], [4.995, 4.14, 9.929], [2.445, 6.186, 13.554], [7.236, 1.981, 5.938], [2.794, 10.474, 6.602], [9.833, 9.723, 6.35], [7.792, 6.409, 5.5], [8.795, 0.049, 11.328], [5.212, 0.549, 12.3], [3.943, 6.858, 6.71], [9.688, 0.904, 10.223], [7.516, 4.09, 9.123], [1.481, 8.472, 12.987], [2.828, 7.73, 5.897], [3.059, 2.506, 7.725], [2.815, 0.906, 7.955], [7.812, 5.481, 12.324], [7.713, 7.842, 18.903], [3.944, 2.448, 18.788], [4.209, 10.245, 18.898], [4.1, 8.201, 14.373], [0.532, 5.543, 24.07], [5.869, 3.516, 16.817], [9.127, 3.86, 18.829], [0.483, 1.372, 20.328], [2.283, 8.208, 22.965], [7.53, 5.544, 24.07], [0.292, 0.018, 18.648], [9.296, 7.933, 20.919], [7.532, 6.796, 22.486], [4.087, 7.629, 18.671], [9.281, 8.207, 22.968], [7.63, 10.361, 18.843], [7.529, 4.072, 22.682], [5.778, 2.956, 22.972], [0.53, 9.322, 22.682], [9.279, 4.396, 24.497], [7.532, 0.292, 24.076], [7.529, 1.545, 22.494], [5.751, 5.362, 20.53], [0.531, 0.291, 24.076], [5.785, 9.644, 24.497], [2.281, 4.394, 24.499], [2.441, 3.727, 19.213], [2.314, 2.76, 20.888], [7.534, 9.325, 22.679], [5.776, 7.881, 20.726], [7.484, 6.433, 20.327], [5.894, 0.107, 20.67], [5.776, 1.588, 24.448], [4.021, 4.978, 18.734], [2.279, 6.836, 24.437], [0.516, 6.719, 20.417], [5.781, 6.839, 24.44], [4.029, 5.544, 24.068], [5.781, 3.82, 18.771], [4.027, 4.07, 22.68], [9.279, 9.643, 24.5], [9.282, 1.586, 24.448], [4.222, 7.898, 16.656], [2.079, 5.434, 20.23], [5.928, 9.186, 19.078], [2.278, 1.584, 24.45], [9.274, 9.272, 19.36], [5.778, 4.398, 24.494], [4.134, 1.16, 20.367], [5.787, 2.643, 20.706], [2.652, 9.037, 16.781], [2.279, 2.953, 22.975], [0.53, 6.795, 22.484], [4.031, 6.796, 22.484], [2.283, 9.642, 24.495], [7.586, 2.555, 18.771], [9.283, 6.837, 24.442], [9.322, 0.173, 20.777], [2.294, 7.902, 20.813], [0.53, 1.544, 22.493], [9.464, 5.447, 20.116], [9.431, 4.368, 16.978], [9.279, 2.956, 22.974], [4.054, 6.435, 20.293], [4.028, 1.545, 22.492], [5.784, 8.208, 22.966], [0.613, 2.909, 18.819], [4.033, 0.291, 24.075], [4.035, 9.324, 22.681], [9.284, 2.7, 20.786], [7.531, 1.323, 20.383], [0.531, 4.071, 22.682], [0.411, 7.412, 15.113], [0.86, 10.102, 15.66], [2.052, 10.486, 11.598], [7.995, 3.529, 14.998], [7.21, 6.326, 14.687], [7.413, 5.137, 18.699], [2.219, 0.318, 20.504], [0.286, 7.858, 18.773], [1.079, 2.297, 12.129], [3.602, 10.082, 13.166], [2.585, 1.011, 14.326], [8.707, 6.781, 16.666], [2.249, 9.233, 18.994], [4.311, 3.217, 15.058], [5.868, 8.79, 17.021], [4.044, 6.032, 15.683], [3.586, 5.61, 10.851]]}, "structure_after_r2SCAN": {"cell_angstrom": [10.5, 10.5, 30.0], "elements": "O O O Si O Si O Si O O O Si Si O Si O Si O O Si O O O Si Si O O O Si Si O Si O Si O Si O Si O Si O O Si O Si O O O O Si O O O O O O O O O O Si O Si O Si O O O O O Si O O O O O Hf O Hf Hf Hf Hf O O O O Hf O O Hf O O Hf O O Hf O O Hf O O O Hf O O O O Hf O Hf Hf O O O Hf O Hf O Hf O Hf O O Hf O O O O O O O O O O Hf Hf O Hf O Hf O O Hf O O Ba O Ba O O O O Ba Dy O Ba Dy Ba O O Ba", "tags": "00010110010111000001011011011100011010101001101101001010110000110101000111112111221121212222221222112111212122122211121211122221211211212212211211111111111111111", "positions_angstrom": [[5.747, 2.725, 7.844], [1.735, 3.892, 5.875], [0.318, 4.396, 8.022], [6.245, 3.042, 9.391], [6.294, 5.914, 7.704], [6.491, 1.545, 11.931], [1.748, 4.065, 10.281], [0.259, 4.372, 6.394], [9.318, 0.576, 5.613], [10.476, 6.328, 12.605], [5.131, 6.697, 5.608], [0.992, 9.467, 11.78], [0.624, 4.902, 9.536], [10.029, 3.711, 12.77], [8.843, 1.992, 6.274], [10.344, 5.91, 5.991], [7.461, 5.685, 8.806], [9.013, 8.357, 6.253], [1.593, 8.544, 7.977], [6.94, 8.153, 10.733], [6.5, 4.325, 5.653], [5.602, 8.8, 10.046], [10.085, 10.01, 12.386], [5.953, 2.95, 6.255], [1.56, 7.977, 9.452], [6.752, 7.747, 12.274], [3.918, 0.04, 8.84], [9.772, 5.073, 10.432], [1.201, 6.921, 13.484], [4.269, 8.979, 9.181], [9.634, 3.344, 5.784], [9.035, 6.769, 6.455], [1.346, 0.962, 8.646], [9.559, 5.059, 12.068], [6.83, 1.829, 10.312], [6.416, 5.857, 6.074], [0.527, 8.708, 10.419], [2.049, 9.017, 6.495], [6.35, 2.67, 13.051], [10.226, 0.905, 8.677], [7.115, 6.699, 10.01], [4.352, 7.884, 7.947], [3.193, 3.701, 6.603], [1.323, 6.407, 9.381], [6.771, 6.276, 13.05], [0.735, 9.336, 5.637], [3.056, 8.311, 10.08], [5.198, 5.692, 12.71], [9.304, 1.963, 7.843], [4.073, 6.329, 13.765], [8.743, 6.346, 8.028], [9.842, 10.011, 7.95], [7.964, 0.829, 12.317], [4.4, 3.028, 5.69], [8.135, 9.241, 10.618], [3.531, 5.275, 7.084], [5.005, 3.634, 10.166], [2.58, 6.012, 13.108], [7.236, 1.981, 5.938], [2.794, 10.474, 6.602], [9.833, 9.723, 6.35], [7.792, 6.409, 5.5], [8.907, -0.01, 11.331], [5.344, 0.432, 12.02], [3.943, 6.858, 6.71], [9.728, 0.872, 10.22], [7.516, 4.09, 9.123], [1.648, 8.409, 12.838], [2.828, 7.73, 5.897], [3.059, 2.506, 7.725], [2.815, 0.906, 7.955], [7.987, 5.393, 12.381], [8.733, 7.316, 18.352], [4.947, 1.954, 18.281], [5.238, 9.748, 18.42], [4.381, 7.908, 13.894], [1.564, 4.996, 23.547], [6.792, 3.133, 16.362], [10.124, 3.33, 18.244], [1.503, 0.854, 19.819], [3.314, 7.66, 22.442], [8.562, 4.996, 23.547], [1.299, -0.46, 18.16], [10.284, 7.371, 20.396], [8.564, 6.249, 21.964], [5.052, 7.113, 18.07], [10.313, 7.66, 22.445], [8.69, 9.847, 18.285], [8.561, 3.525, 22.159], [6.81, 2.409, 22.449], [1.562, 8.775, 22.16], [10.311, 3.848, 23.974], [8.564, -0.256, 23.553], [8.561, 0.998, 21.972], [6.75, 4.854, 19.994], [1.563, -0.257, 23.554], [6.817, 9.097, 23.975], [3.313, 3.846, 23.977], [3.434, 3.225, 18.724], [3.318, 2.238, 20.371], [8.565, 8.777, 22.156], [6.793, 7.356, 20.162], [8.514, 5.925, 19.806], [6.951, -0.406, 20.137], [6.808, 1.041, 23.926], [5.01, 4.473, 18.214], [3.311, 6.289, 23.915], [1.538, 6.191, 19.902], [6.812, 6.292, 23.917], [5.061, 4.996, 23.545], [6.773, 3.331, 18.354], [5.059, 3.523, 22.157], [10.311, 9.095, 23.978], [10.314, 1.039, 23.926], [5.146, 7.534, 16.056], [3.103, 4.913, 19.737], [6.961, 8.697, 18.534], [3.31, 1.036, 23.928], [10.302, 8.721, 18.856], [6.81, 3.851, 23.971], [5.16, 0.643, 19.855], [6.809, 2.126, 20.203], [3.656, 8.754, 16.312], [3.31, 2.406, 22.452], [1.562, 6.248, 21.962], [5.063, 6.249, 21.962], [3.315, 9.094, 23.972], [8.571, 2.029, 18.236], [10.315, 6.29, 23.919], [10.35, -0.374, 20.269], [3.362, 7.359, 20.299], [1.562, 0.996, 21.97], [10.522, 4.928, 19.511], [10.222, 3.657, 16.341], [10.311, 2.408, 22.451], [5.06, 5.952, 19.743], [5.06, 0.997, 21.97], [6.815, 7.66, 22.443], [1.635, 2.426, 18.261], [5.065, -0.256, 23.553], [5.067, 8.776, 22.159], [10.308, 2.164, 20.237], [8.579, 0.789, 19.856], [1.563, 3.523, 22.16], [0.838, 7.214, 14.989], [1.518, 9.797, 15.647], [2.121, 10.569, 11.621], [8.55, 2.446, 14.733], [6.887, 6.408, 14.632], [8.427, 4.615, 18.214], [3.236, -0.187, 19.998], [1.36, 7.394, 18.321], [1.76, 2.527, 12.259], [3.818, 9.946, 13.012], [3.03, 0.938, 14.229], [9.07, 6.124, 16.051], [3.285, 8.723, 18.517], [4.799, 3.073, 15.075], [6.823, 8.407, 16.506], [4.241, 5.696, 15.228], [3.863, 5.625, 10.388]]}, "notes_on_the_results": {"known_limit": "Where our DFT code holds a lanthanide's 4f shell in the core, it uses pslibrary's PAW files with an added f projector. That projector was set by agreement with VASP, so a repeat in VASP isn't wholly independent. "}, "run_times": ["melt and quench of 2 cells with the learned potential PET-MAD, 64 runs (161 atoms): 2,192 to 5,043 s each on 4 vCPUs (AMD EPYC, Intel Xeon).", "r²SCAN relaxation in our DFT code, 128 runs (161 atoms): 113 to 1,314 s each on 16 vCPUs (AMD EPYC, Intel Xeon).", "HSE06 single point in our DFT code, 4 runs (161 atoms): 537 to 1,134 s each on 16 vCPUs (AMD EPYC, Intel Xeon)."]}